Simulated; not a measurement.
{"formula": "C4H20B6N2O14", "space_group": "P-1", "property": "relaxed structure and formation energy", "method": {"name": "r²SCAN+rVV10", "program": "dft", "known_error": "On molecular and organic crystals with hydrogen in our tests, none with a Hubbard U, it put 14 formation energies 0.1 eV per atom below their measured enthalpies, and made volumes 5% too small, on average. Its competing phases and elements may have used any of our builds. Put on one zero, their energies agreed within 0.13 meV per atom in nine of ten, but about one magnetic run in fifty ended in another state."}, "notes": ["The hull is built from a list of measured and predicted phases of these elements, in the same method. Most of those were relaxed by a learned potential and then loosely by DFT, which in a few left the potential's cell as it was.", "The formation energy leaves out zero-point energy, which matters with so much hydrogen, and in our tests those of compounds rich in N–H bonds lay 0.06 to 0.19 eV per atom below their measured enthalpies.", "The cohesive energy is relative to free atoms, and not to free molecules.", "An organic compound can lie far above the hull and still keep, since its bonds change only over high barriers.", "The groups are judged by their atoms' distances, and leave out bonds to metals.", "A label such as C1 counts that element's sites, in the structure's order.", "The formation energy is relative to graphite, H₂ molecules, α-rhombohedral B, O₂ molecules and N₂ molecules.", "Our list of phases has no other structure of this formula, so none was compared.", "In a crystal of molecules, the gap in r²SCAN+rVV10 was typically 35 to 45% narrower than by G₀W₀ in our tests."], "structure": {"cell": {"a": 5.677, "b": 6.302, "c": 11.583, "alpha": 92.17, "beta": 97.89, "gamma": 116.06}, "sites": [["C", "2i", 0.1008, 0.2515, 0.4951], ["C", "2i", 0.2569, 0.151, 0.5713], ["H", "2i", -0.0118, 0.6093, 0.0844], ["H", "2i", 0.0267, 0.7059, 0.456], ["H", "2i", 0.0542, 0.0479, 0.3416], ["H", "2i", 0.1741, 0.8406, 0.6561], ["H", "2i", 0.167, 0.5496, 0.7504], ["H", "2i", 0.2346, 0.4122, 0.4616], ["H", "2i", 0.2325, 0.8665, 0.2443], ["H", "2i", 0.3711, 0.2743, 0.6495], ["H", "2i", 0.3918, 0.1172, 0.5234], ["H", "2i", 0.3992, 0.0256, 0.8984], ["B", "2i", 0.2012, 0.4382, 0.1439], ["B", "2i", 0.3188, 0.204, 0.0156], ["B", "2i", 0.4412, 0.2213, 0.2353], ["O", "2i", 0.0823, 0.5846, 0.1567], ["O", "2i", 0.1973, 0.3518, 0.0306], ["O", "2i", 0.2862, 0.656, 0.7027], ["O", "2i", 0.308, 0.1268, 0.903], ["O", "2i", 0.3017, 0.0147, 0.2951], ["O", "2i", 0.311, 0.3797, 0.2391], ["O", "2i", 0.4374, 0.146, 0.1104], ["N", "2i", 0.071, 0.9223, 0.6075]], "relaxed_in": "r²SCAN+rVV10", "before_relaxation": {"source": "a measured one from the Crystallography Open Database", "space_group": "P-1", "cell": {"a": 5.762, "b": 6.38, "c": 11.621, "alpha": 92.68, "beta": 98.06, "gamma": 114.75}, "sites": [["C", "2i", 0.0956, 0.2477, 0.4985], ["C", "2i", 0.2473, 0.1441, 0.5742], ["H", "2i", 0.006, 0.5912, 0.0944], ["H", "2i", 0.0177, 0.7154, 0.4557], ["H", "2i", 0.0407, 0.0564, 0.3479], ["H", "2i", 0.1598, 0.8544, 0.6508], ["H", "2i", 0.1974, 0.5718, 0.7466], ["H", "2i", 0.2175, 0.3941, 0.4738], ["H", "2i", 0.2551, 0.9012, 0.249], ["H", "2i", 0.3468, 0.2526, 0.6458], ["H", "2i", 0.3719, 0.1199, 0.5309], ["H", "2i", 0.3876, 0.0457, 0.9029], ["B", "2i", 0.2036, 0.4392, 0.1454], ["B", "2i", 0.3181, 0.2052, 0.0168], ["B", "2i", 0.4429, 0.2235, 0.235], ["O", "2i", 0.0852, 0.5845, 0.1596], ["O", "2i", 0.198, 0.3528, 0.0319], ["O", "2i", 0.2902, 0.6609, 0.7037], ["O", "2i", 0.3069, 0.1288, 0.9041], ["O", "2i", 0.3077, 0.0237, 0.295], ["O", "2i", 0.3158, 0.3831, 0.2401], ["O", "2i", 0.4355, 0.1463, 0.1104], ["N", "2i", 0.066, 0.9184, 0.6069]]}}, "values": {"formation_energy_eV_per_atom": -1.275, "energy_above_hull_meV_per_atom": 44, "cohesive_energy_eV_per_atom": 4.86, "band_gap_eV": 6.04, "gap_is_direct": false, "least_direct_gap_eV": 6.14, "density_g_per_cm3": 1.74, "volume_Å3_per_atom": 7.97, "magnetic_order": "none", "covalent_groups_of_non_metals_per_formula_unit": {"C4H12N2": 1, "H4B3O7": 2}, "dimensions_of_bonding": 0, "is_polar": false, "nearest_neighbours_Å": {"H–O": 0.97, "H–N": 1.05, "C–H": 1.09, "B–O": 1.34}, "neighbours": {"C1 and C2": "2 H at 1.09 Å (109° apart), 1 N at 1.48 to 1.49 Å and 1 C at 1.51 Å (N–C–C 110 to 111°)", "H1 and H10": "1 O at 0.99 Å, facing 1 O at 1.68 to 1.71 Å (O–H···O 174 to 179°)", "H2, H6, H8 and H9": "1 C at 1.09 Å", "H3 and H4": "1 N at 1.05 to 1.06 Å, facing 1 O at 1.63 to 1.66 Å (N–H···O 164 to 165°)", "H5 and H7": "1 O at 0.97 Å, facing 1 O at 1.79 to 1.82 Å (O–H···O 164 to 175°)", "B1 and B2": "3 O at 1.34 to 1.40 Å", "B3": "4 O (2 at 1.45, 1 at 1.48 and 1 at 1.50 Å)", "O1, O3, O4 and O5": "1 H at 0.97 to 0.99 Å and 1 B at 1.36 to 1.45 Å", "O2, O6 and O7": "2 B at 1.34 to 1.50 Å (119 to 125° apart)", "N": "2 H at 1.05 and 1.06 Å (110° apart) and 2 C at 1.48 and 1.49 Å (C–N–C 112°)"}, "lowest_mixture_of_other_formulas": [{"formula": "NH4B3O5", "space_group": "C2/c", "share_of_atoms": 0.565, "formation_energy_eV_per_atom": -1.793, "structure_is_from": "the Materials Project"}, {"formula": "H2O", "space_group": "R-3", "share_of_atoms": 0.261, "formation_energy_eV_per_atom": -1.067, "structure_is_from": "the Materials Project"}, {"formula": "CH4", "space_group": "I-43m", "share_of_atoms": 0.109, "formation_energy_eV_per_atom": -0.258, "structure_is_from": "the Materials Project"}, {"formula": "C", "share_of_atoms": 0.065}], "energy_above_that_mixture_meV_per_atom": 44}, "measured": ["Measured at 120 K: a = 5.762 Å, b = 6.380 Å, c = 11.621 Å, α = 92.68°, β = 98.06° and γ = 114.75° (Crystal Structure Report Archive 590, 2008; COD 1520147). The relaxed volume is 3.9% smaller. In the measured cell, the relaxed fractional coordinates put every atom but H within 0.07 Å of its measured place, and every H within 0.22 Å. A measured place of H is often rough, above all where it was found with X-rays, which hardly see H and put it too near the atom that it is bonded to.", "Measured: volume 8.29 Å³/atom (120 K, diffraction)."], "notes_on_the_results": {"notes": ["DFT reaches this structure both by itself and after a learned potential has taken the relaxation's first steps. No distortion of lower symmetry was looked for, except any that an order of spins or orbitals brings, so the crystal may be unstable against one.", "Through their 3 O, B1 and B2 each share corners with 2 B (B–O–B 119 to 125°). Through its 4 O, B3 shares corners with 2 B (B–O–B 124 to 125°). That count leaves out C and N.", "The strongest bonds, judged by their lengths, form separate C₄H₁₂N₂ and H₄B₃O₇ groups, and the shortest contact between those is H–O at 1.63 Å. Between atoms other than H it is O–O at 2.66 Å.", "The relaxed crystal is itself among the listed phases, and the Materials Project or the COD lists a sample in its space group.", "No moments survive from a start with parallel spins.", "The band gap is indirect, from the zone-boundary point k = (−0.5, 0.5, 0.5) to Γ. The least direct gap lies at Γ. Here k is in the reciprocal axes of the conventional cell."]}, "run_times": {"relaxation_and_ground_state": ["The learned potential PET-MAD, first guess at the structure, which DFT may not use (46 atoms): 31 s on 4 vCPUs (AMD EPYC).", "r²SCAN+rVV10 single point, 2 runs (46 atoms, 24 k-points, spin-polarised): 10 s each on 16 vCPUs (AMD EPYC).", "r²SCAN+rVV10 relaxation, 4 runs (46 atoms): from 9 s (18 k-points, 6 steps) to 16 s (24 k-points, 10 steps) on 16 vCPUs (AMD EPYC), summing to 51 s.", "r²SCAN+rVV10 single point with band energies, 2 runs (46 atoms, 30 k-points): 8 s (bands at 29 k-points) and 17 s (bands at 110 k-points) on 16 vCPUs (AMD EPYC).", "Together these used 28 vCPU-minutes."]}}